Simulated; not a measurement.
{"formula": "Sr2Ni2In", "space_group": "Immm", "property": "orbital make-up of the electronic states", "method": {"name": "r²SCAN, with Löwdin's projections of the states", "program": "our DFT code", "known_error": "In our tests on 61 crystals, our DFT code and VASP agreed within 0.05 eV on a centre and 1 point on a share nine times in ten, but another choice of orbitals often changes a share by 10 to 60% of itself, and typically moves a centre by 0.1 eV, or by 0.3 for an early metal's d and 0.7 for a metal's p."}, "notes": ["Our DFT code projects the states on free atoms' orbitals, made orthogonal by Löwdin's method, and our own script averages over energy, so counts and shares are approximate.", "A shell's centre is the mean energy of the middle 80% of its filled states, over all its element's atoms, and its marks are the means around their 10% and 90% points. Its count includes its share of the bonds, so a formally empty shell has one too.", "Energies are from the Fermi level, and states are counted down to −12 eV, or −17 for In 5s and In 5p. A shell may have gaps between its marks, so its centre is a mean and needn't be a level. Weight in a distant band can pull a mark far out, and the centre too.", "Densities of states are of both spins, and are converged to about 5%, except beside narrow peaks and in dips. Those at the Fermi level are averaged over about 0.1 eV, so beside a steep edge they take in its tail.", "The rest of the states lies in shells that aren't named, such as most elements' outer s, or in no orbital, as between the atoms. Most metals' empty p shells aren't projected on, so their neighbours' counts and shares take in part of that weight.", "The empty d shell of Sr is projected on for the shares, and not for the counts.", "The d shell of Sr is wide enough to take in part of the neighbours' states, so its weight at the Fermi level can be too high.", "These states are calculated without spin–orbit coupling, which would split In 5p."], "caution": "The crystal's structure or ground state is in some doubt; see the notes after the results.", "values": {"filled_shells": {"Ni 3d": {"electrons_per_atom": 9.0, "centre_eV": -1.42, "lower_mark_eV": -2.1, "upper_mark_eV": -0.7}, "In 5s": {"electrons_per_atom": 1.6, "centre_eV": -5.68, "lower_mark_eV": -6.8, "upper_mark_eV": -2.1}, "In 5p": {"electrons_per_atom": 2.9, "centre_eV": -2.03, "lower_mark_eV": -3.8, "upper_mark_eV": -0.3}}, "states_at_the_fermi_level_per_eV_per_atom": 0.68, "mean_states_per_eV_per_atom_in_ranges_from_the_fermi_level": {"−1.5 to 0 eV": 1.71, "−0.3 to 0 eV": 0.75, "0 to 0.3 eV": 0.68, "0 to 1.5 eV": 0.66}, "shares_at_the_fermi_level_percent": {"Ni 3d": 40, "In 5p": 25, "Sr 4d": 24, "In 5s": 1, "the rest": 10}, "states_at_the_fermi_level_per_eV_per_atom_of_its_element": {"Sr 4d": 0.41, "Ni 3d": 0.69, "In 5s": 0.04, "In 5p": 0.84}}, "structure": {"cell": {"a": 4.287, "b": 5.713, "c": 9.687}, "sites": [["Sr", "4i", 0, 0, 0.3017], ["Ni", "4g", 0, 0.288, 0], ["In", "2b", 0, 0.5, 0.5]], "relaxed_in": "r²SCAN", "starting_structure": "a calculated one from the Alexandria database"}, "ground_state": {"method": "r²SCAN", "program": "our DFT code", "energy_above_hull_meV_per_atom": 114, "magnetic_order": "ferromagnetic", "kind_of_order_is_decided_in_this_method": false}, "notes_on_the_results": {"notes": ["Within 1.5 eV of the Fermi level the density of states, per eV and atom and averaged over about 0.1 eV, is highest (4.08) at −1.20 eV. It stays above half of that from −2.03 to −0.98 eV, which reaches beyond those 1.5 eV. Within 1.5 eV of the Fermi level it is lowest (0.42) at +0.80 eV.", "The remaining notes are on the crystal's structure and ground state.", "Another structure of this formula, one built by analogy with a form of Sr₂Pd₂In, in space group C2/c, lies 21 meV per atom below the crystal.", "The magnetic order is undecided, since the lowest states are too close to rank with confidence. DFT often gives a metal weak moments that the real one lacks, so this one's may not be real."]}, "run_times": {"this_property": ["Our DFT code, r²SCAN single point with density of states, 2 runs (5 atoms, 9×9×9 k-mesh, 17×17×17 k-mesh for the density of states, spin-polarised): 92 s to 1.8 min each on 16 vCPUs (Intel Xeon).", "Of these, the runs added for the analysis of the shells (methods run: r²SCAN) used 28 vCPU-minutes.", "Of these, the runs added for the analysis of the Fermi level (methods run: r²SCAN) used 25 vCPU-minutes.", "A calculation may also rest on runs that weren't added for it."]}}